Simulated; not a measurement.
{"formula": "CuInO2", "space_group": "R-3m", "property": "relaxed structure and ground state", "method": {"name": "HSEsol", "program": "dft", "in_general": "The crystal is relaxed with density functional theory in a plane-wave PAW code, using HSEsol, a hybrid of PBEsol with a quarter of exact exchange at short range, with spin. DFT starts from a learned potential's guess (PET-MAD or PET-OMat) where that lies near the starting structure, and from the starting structure too where the guess goes far. A few collinear magnetic orders are tried wherever a moment survives, and the relaxation keeps the starting symmetry unless such an order lowers it. All this is at 0 K, for perfectly ordered crystals, without zero-point energy, spin–orbit coupling, a Hubbard U or long-range dispersion forces. Here r²SCAN relaxes each crystal first and searches its magnetic orders. HSEsol then relaxes it again on a coarser k-mesh, and its energy is corrected to the usual mesh by the change that r²SCAN shows between the two. In HSE06, where we tested it, that leaves an error of about 2 meV per atom in an insulator, and up to 20 in a metal. Where both functionals give a crystal no moments and a gap of over 0.15 eV, and r²SCAN shows that the coarser mesh displaces its structure, that is corrected in the same way.", "caveats": ["HSEsol keeps HSE06's screening length, which HSE06's authors chose partly by its agreement with 13 solids' measured band gaps, and this crystal may have been among them."]}, "structure": {"cell": {"a": 3.279, "c": 17.178}, "sites": [["Cu", "3a", 0, 0, 0], ["In", "3b", 0, 0, 0.5], ["O", "6c", 0, 0, 0.1058]], "relaxed_in": "HSEsol", "starting_structure": "a measured one from the Crystallography Open Database", "before_relaxation": {"space_group": "R-3m", "cell": {"a": 3.292, "c": 17.388}, "sites": [["Cu", "3a", 0, 0, 0], ["In", "3b", 0, 0, 0.5], ["O", "6c", 0, 0, 0.1061]]}}, "values": {"volume_Å3_per_atom": 13.33, "density_g_per_cm3": 6.55, "formation_energy_eV_per_atom": -1.262, "band_gap_eV": 1.79, "least_direct_gap_eV": 2.72, "magnetic_order": "none"}, "measured": ["Measured at an unlisted temperature: a = 3.292 Å and c = 17.388 Å (Shimode et al., Journal of Solid State Chemistry 151, 16, 2000; COD 1521924). The relaxed volume is 2.0% smaller. In the measured cell, the relaxed fractional coordinates put every atom within 0.01 Å of its measured place."], "notes_on_the_results": {"notes": ["Relaxed CuInO₂: space group R-3m, 4 atoms in the primitive cell, 13.33 Å³ per atom, 6.55 g/cm³", "Neighbours: Cu has 2 O at 1.82 Å (180° apart). In has 6 O at 2.16 Å [InO₆ octahedron, angles 81 to 99°]. O has 1 Cu at 1.82 Å and 3 In at 2.16 Å. The shortest Cu–Cu distance is 3.28 Å, In–In 3.28 Å and Cu–In 3.43 Å.", "Formation energy: −1.262 eV per atom, from fcc Cu (space group Fm-3m), tetragonal In (space group I4/mmm) and O₂ molecules.", "Magnetism: no moments. No lower state with moments came from a search in r²SCAN, or from a start with high spins in HSEsol.", "r²SCAN had relaxed the crystal to 13.67 Å³ per atom.", "Band gap (HSEsol): 1.79 eV, indirect, from a point near k = (0.27, 0.37, 0.87) to Γ. The least direct gap is 2.72 eV, at Γ. On this structure r²SCAN's gap is 0.82 eV, and its least direct gap is 1.33 eV. Here k is in the reciprocal axes of the conventional cell."]}, "run_times": {"this_calculation": ["r²SCAN single point, 6 runs: from 2 s (4 atoms, 256 k-points, light settings) to 12 s (8 atoms, 128 k-points, spin-polarised, light settings) on 4 vCPUs, summing to 35 s.", "r²SCAN relaxation (4 atoms, 432 k-points, 5 steps): 41 s on 4 vCPUs (Intel Xeon).", "HSEsol single point, 4 runs (4 atoms, 196 k-points): from 15 s to 40 s (spin-polarised) on 16 vCPUs, summing to 1.7 min.", "PBEsol+U single point (4 atoms, 49 k-points, spin-polarised): 5 s on 4 vCPUs (Intel Xeon).", "HSEsol relaxation (4 atoms, 196 k-points, 5 steps): 69 s on 16 vCPUs (Intel Xeon).", "r²SCAN single point with band energies, 2 runs (4 atoms, 500 k-points): 3 s (bands at 27 k-points) and 6 s (bands at 214 k-points) on 4 vCPUs (Intel Xeon).", "HSEsol single point with band energies (4 atoms, 256 k-points, bands at 2 k-points): 28 s on 16 vCPUs (Intel Xeon).", "Together these used 60 vCPU-minutes."]}}